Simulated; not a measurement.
{"formula": "SrMnSbO6", "space_group": "P312", "property": "optical response and colour of a metal", "method": {"name": "r²SCAN+U (U = 1.7 eV on Mn)", "program": "dft", "known_error": "In our tests on 21 metals, its reflectance near 633 nm missed the measured one by 4 percentage points in the median, but by 19 to 28 in copper, TiN and AuAl₂, and in an earlier test by 38 in VN."}, "notes": ["The spectrum is that of independent particles, without local fields or spin–orbit coupling. The free electrons' damping isn't calculated, but taken as 0.1 eV. The transitions between bands are smeared by 0.1 eV, and their lifetimes, which would smooth peaks and dips, are left out.", "A reflectance is a flat surface's at normal incidence, and the colour is that of its mirror reflection in daylight. They and ε are means over polarisations. The film is free-standing and has that mean ε, and the sunlight is AM1.5G. The sphere is far smaller than the wavelength, and a value for a range is a mean over photon energy.", "These are the figures of the magnetic order that is given, and can change much with that order. The plasma energy and colour can be far off if the moments are false.", "The lowest plasmon is taken as the first energy at which ε₁ rises through zero with an ε₂ under 2, or under 5 if that zero is sharp. The strongest peak of energy loss can lie far higher. Over 8 eV ε₁ often grazes zero, so the plasmon can be many eV wide, and another zero could have counted. Its energy hasn't been tested against measurement.", "The remaining notes are on the crystal's structure and ground state.", "r²SCAN+U can choose the wrong magnetic order, or give one to a crystal that really has none."], "caution": "The crystal's structure or ground state is in some doubt; see the notes after the results.", "values": {"unscreened_plasma_energy_of_free_electrons_eV": 0.59, "polarisation_of_plasmon_and_onset": "along c", "lowest_plasmon_eV": 23.87, "interband_onset_eV": null, "reflectance_percent": {"450 nm": 14, "550 nm": 11, "633 nm": 11, "650 nm": 11}, "permittivity_at_633_nm": {"ε1": 3.7, "ε2": 0.87}, "interband_ε2": {"0.5 eV": 13, "0.75 eV": 8.2, "1 eV": 4.6, "1.25 eV": 1.0, "1.5 eV": 0.74, "2 eV": 0.86, "3 eV": 0.85, "5 eV": 3.0}, "colour_CIELAB": {"L*": 39, "a*": 2, "b*": -8, "C*": 8}, "sunlight_absorbed_by_an_opaque_piece_percent": 84, "daylight_through_a_10_nm_film_percent": 91, "width_of_hyperbolic_range_eV": 0.0, "absorption_of_a_small_sphere_in_water_um2_per_um3": {"400 to 700 nm": 2.4, "700 to 1350 nm": 8.2}, "mean_interband_ε2_from_800_to_2500_nm": 4.9}, "structure": {"cell": {"a": 5.119, "c": 5.425}, "sites": [["Sr", "1a", 0, 0, 0], ["Mn", "1d", "1/3", "2/3", 0.5], ["Sb", "1f", "2/3", "1/3", 0.5], ["O", "6l", 0.0135, 0.3863, 0.2999]], "relaxed_in": "r²SCAN+U (U = 1.7 eV on Mn)", "starting_structure": "a calculated one from the Alexandria database"}, "ground_state": {"method": "r²SCAN+U", "program": "dft", "energy_above_hull_meV_per_atom": 128, "magnetic_order": "ferromagnetic"}, "notes_on_the_results": {"notes": ["The plasmon is given for light polarised along c, where the crystal conducts best. That polarisation's ε₁ first rises through zero at 0.30 eV, but with an ε₂ of 10 that is too damped to count as a plasmon. The lowest zero that is sharp, or has little loss, is the plasmon at 23.87 eV. By axis, the lowest plasmons are: 1.20 eV across c and none under 8 eV (a zero at 0.30 eV is too damped) along c.", "Up to 8 eV, the mean ε₂ of the transitions between bands has local peaks of 0.80 at 2.0 eV, 4.1 at 4.4 eV, 4.2 at 5.2 eV and 3.4 at 7.1 eV. For light polarised along c, the ε₂ of the transitions between bands is already over 1 at 0.3 eV, the lowest energy that is looked at, so no onset is given. But it falls under 1 higher up. Counting only energies below 5 eV, it stays there longest from 1.21 eV, and that stretch ends at 3.32 eV. A clear window, in which it stays under 1 just above the plasmon, is looked for only where the plasmon lies under 5 eV.", "At 633 nm, depending on the polarisation, it reflects 11% across c and 9% along c, a contrast of 2 points.", "Between 0.5 and 5 eV, a small sphere of it in water absorbs with its most prominent peak at 1.10 eV, where its cross-section for each volume is 26 μm² per μm³ and ε is −2.1 + 2.5i for the polarisation that absorbs most. The sphere's plasmon needs ε₁ near −3.5 and a small ε₂.", "From 0.81 eV to 1.19 eV, ε₁ is negative for one polarisation and positive for another, and that is the widest of several such stretches. But to count as hyperbolic it has to be larger in size than ε₂ in both, and no such range is 0.05 eV wide. Within that stretch it comes nearest at 1.12 eV, where ε is −1.7 + 2.0i across c and 1.4 + 1.5i along c.", "The remaining notes are on the crystal's structure and ground state.", "The Mn ions lie on a symmetry axis and, by a rough count from the net moment, may have their d level partly filled. Uniform strains that split it led to no clearly lower state, but no run started from a Jahn–Teller distortion that alternates from ion to ion. So r²SCAN+U could have missed a gap that needs such a distortion, or an order of the orbitals or charges.", "The crystal comes out as a metal with its U, which suits insulators: a U favours moments, and an order of charges or orbitals that would open a gap can be missed."]}, "run_times": {"this_property": ["r²SCAN+U single point with independent-particle optics (9 atoms, 1,536 k-points, 89 bands, k·p interpolation between the k-points, spin-polarised): 81 s on 16 vCPUs (AMD EPYC)."]}}